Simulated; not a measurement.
{"formula": "Nd2US5", "space_group": "Pnma", "property": "electric field gradients and quadrupole couplings", "method": {"name": "r²SCAN", "program": "our DFT code", "known_error": "In our tests on 74 crystals, none a known magnet or with a U, 83 quadrupole couplings lay typically 10% from the measured ones, but small ones can be far off, and in four salts with nearly degenerate d orbitals Fe's Mössbauer splittings were mostly 1.6 to 3 times too large."}, "notes": ["The gradients are for atoms at rest. Vzz is the tensor's principal value of largest size. A coupling is the size of eQVzz/h, for the isotope's tabulated quadrupole moment Q (Stone, IAEA, INDC(NDS)-0833, 2021). A site's number counts its element's sites in the structure's order.", "Spin–orbit coupling is left out, which can move the gradients at and beside U. In our tests it moved some heavy elements' by next to nothing, and Bi's in Bi₂Se₃ by over half.", "The gradients are those of the magnetic state, whose order, uneven filling of the orbitals or slight distortion can give a site a gradient or an asymmetry that the structure's symmetry forbids. Where it makes a site's atoms differ, the largest is given. An NQR line leaves out the hyperfine field of that order, which would split it.", "Any hyperfine field from the 4f moments of Nd is left out.", "The remaining notes are on the crystal's structure and ground state.", "Nd is calculated as trivalent, with its 4f electrons held in the core, so their moment and levels are left out. Its PAW file is pslibrary's, regenerated with an added f projector that was set by agreement with VASP.", "A partly filled 5f shell has several states in r²SCAN, and a calculation can end in one that is up to 0.1 eV per atom above the lowest, with another gap and another ranking of the magnetic orders.", "The ground state's moments on uranium are the spins alone, without the orbital moments that spin–orbit coupling brings. The real moments on uranium, and their order, may be quite different, or they may vanish.", "r²SCAN puts the filled 5f levels of uranium too high and the empty ones too low, so the real gap may be much wider than r²SCAN's.", "The ground state's band edges weren't searched for again with spin–orbit coupling, so its gap with that may be too wide. The ground state's two gaps alone don't show whether spin–orbit coupling has inverted the bands.", "With spin–orbit coupling a gap in r²SCAN is usually too narrow, unless the bands are inverted, so it needn't be nearer the real one than the gap without.", "The ground state's values with spin–orbit coupling are our DFT code's without it, plus the changes that VASP finds in r²SCAN, since our DFT code can't add it with our PAW files that hold 4f electrons in the core.", "r²SCAN can choose the wrong magnetic order, or give one to a crystal that really has none."], "caution": "The crystal's structure or ground state is in some doubt; see the notes after the results.", "structure": {"cell": {"a": 11.917, "b": 8.148, "c": 7.543}, "sites": [["Nd", "8d", 0.177, 0, 0.0215], ["U", "4c", 0.0102, 0.25, 0.5726], ["S", "4c", 0.0009, 0.25, 0.9561], ["S", "4c", 0.1856, 0.25, 0.3297], ["S", "4c", 0.2861, 0.25, 0.8026], ["S", "8d", 0.0959, 0.5411, 0.661]], "relaxed_in": "r²SCAN", "starting_structure": "a calculated one from the Materials Project"}, "values": {"sites": {"Nd": {"Vzz_1e21_V_per_m2": null}, "U": {"Vzz_1e21_V_per_m2": null}, "S1": {"Vzz_1e21_V_per_m2": -2.84, "asymmetry": 0.34, "Vzz_axis": "towards a neighbouring U", "isotope": "33S", "quadrupole_coupling_size_MHz": 4.76, "highest_NQR_line_MHz": 2.42}, "S2": {"Vzz_1e21_V_per_m2": -2.67, "asymmetry": 0.18, "Vzz_axis": "at 24° to its shortest bond (to U)", "isotope": "33S", "quadrupole_coupling_size_MHz": 4.48, "highest_NQR_line_MHz": 2.25}, "S3": {"Vzz_1e21_V_per_m2": 2.58, "asymmetry": 0.52, "Vzz_axis": "along b", "isotope": "33S", "quadrupole_coupling_size_MHz": 4.33, "highest_NQR_line_MHz": 2.26}, "S4": {"Vzz_1e21_V_per_m2": -2.8, "asymmetry": 0.37, "Vzz_axis": "at 13° to its shortest bond (to U)", "isotope": "33S", "quadrupole_coupling_size_MHz": 4.7, "highest_NQR_line_MHz": 2.4}}}, "ground_state": {"method": "r²SCAN", "program": "our DFT code", "energy_above_hull_meV_per_atom": 0, "magnetic_order_without_4f_moments": "ferromagnetic", "kind_of_order_is_decided_in_this_method": false}, "notes_on_the_results": {"notes": ["In 10²¹ V/m², Vzz comes out as +7.34 (asymmetry 0.47) at Nd. That isn't given as a value, since the 4f electrons are frozen as a round shell, which leaves out their own gradient.", "In 10²¹ V/m², Vzz comes out as +14.3 (asymmetry 0.51) at U. That isn't given as a value, since the f shell may be partly filled, and this calculation can't be relied on for which of its orbitals are filled.", "By Löwdin's projections, S1's p orbital along the axis of Vzz holds 1.61 electrons, and the two across it 1.57 each on average; S2's p orbital along the axis of Vzz holds 1.58 electrons, and the two across it 1.57 each on average; S4's p orbital along the axis of Vzz holds 1.54 electrons, and the two across it 1.53 each on average. These counts move charge from anions to cations, so they compare only between sites with like neighbours, and to about 0.03 electron. In our tests an imbalance of under 0.2 electron followed the gradient poorly.", "The remaining notes are on the crystal's structure and ground state.", "The magnetic order is undecided, since the lowest states are too close to rank with confidence.", "The gap depends on the order: in r²SCAN and on the same k-points, another state, with opposed spins and no net moment, has a gap that is 0.10 eV wider."]}, "run_times": {"this_property": ["Our DFT code, r²SCAN single point with electric field gradients (32 atoms, 72 k-points, spin-polarised): 2.6 min on 16 vCPUs (AMD EPYC).", "Our DFT code, r²SCAN single point (32 atoms, 72 k-points, spin-polarised): 2.8 min on 16 vCPUs (AMD EPYC).", "Together these used 87 vCPU-minutes."]}}